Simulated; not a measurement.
{"formula": "YNiAuIn", "space_group": "F-43m", "property": "relaxed structure and formation energy", "method": {"name": "r²SCAN", "program": "our DFT code", "known_error": "On alloys and other crystals with few anions or none in our tests, it missed measured formation enthalpies by 0.05 eV per atom and volumes by 1.5% on average. Its competing phases and elements may have used any of our builds. Put on one zero, their energies agreed within 0.13 meV per atom in nine of ten, but about one magnetic run in fifty ended in another state."}, "notes": ["A learned potential took the relaxation's first steps, and DFT finished it. No distortion of lower symmetry was looked for, except any that an order of spins or orbitals brings, so the crystal may be unstable against one.", "The values with spin–orbit coupling rest on a further run, with no atom moved. All the others leave it out. In our tests on six compounds, our DFT code and VASP differed by 0.01 eV per atom on average in the coupling's effect on the formation energy.", "The hull is built from a list of measured and predicted phases of these elements, in the same method. Most of those were relaxed by a learned potential and then loosely by DFT, which in a few left the potential's cell as it was.", "In our tests the cohesive energies of 22 transition metals missed by 0.4 eV per atom on average, and a compound carries its elements' errors in proportion.", "The states at the Fermi level are averaged over about 0.1 eV.", "The formation energy is relative to hcp Y (ferromagnetic in r²SCAN, unlike the real metal; the moments lower that metal by about 40 meV per Y atom), ferromagnetic fcc Ni, fcc Au and tetragonal In.", "Our list of phases has no other structure of this formula, so none was compared."], "values": {"formation_energy_eV_per_atom": -0.503, "energy_above_hull_meV_per_atom": 156, "cohesive_energy_eV_per_atom": 4.15, "band_gap_eV": 0.0, "states_at_fermi_level_per_eV_per_atom": 0.57, "unenhanced_sommerfeld_coefficient_mJ_per_K2_per_mol_of_atoms": 1.35, "density_g_per_cm3": 10.01, "volume_Å3_per_atom": 19.05, "magnetic_order": "none", "formation_energy_with_spin_orbit_eV_per_atom": -0.514, "band_gap_with_spin_orbit_eV": 0.0, "states_at_fermi_level_with_spin_orbit_per_eV_per_atom": 0.56, "dimensions_of_bonding": 3, "is_polar": false, "nearest_neighbours_Å": {"Ni–In": 2.91, "Y–Au": 2.91, "Y–Ni": 2.91}, "neighbours": {"Y": "4 Ni at 2.91 Å, 4 Au at 2.91 Å and 6 In at 3.37 Å", "Ni": "4 In at 2.91 Å, 4 Y at 2.91 Å and 6 Au at 3.37 Å", "Au": "4 Y at 2.91 Å, 4 In at 2.91 Å and 6 Ni at 3.37 Å", "In": "4 Ni at 2.91 Å, 4 Au at 2.91 Å and 6 Y at 3.37 Å"}, "lowest_mixture_of_other_formulas": [{"formula": "YAuIn", "space_group": "P-62m", "share_of_atoms": 0.45, "formation_energy_eV_per_atom": -0.868, "structure_is_from": "the Materials Project"}, {"formula": "YNi4In", "space_group": "F-43m", "share_of_atoms": 0.3, "formation_energy_eV_per_atom": -0.362, "structure_is_by_analogy": true}, {"formula": "YAu2", "space_group": "I4/mmm", "share_of_atoms": 0.15, "formation_energy_eV_per_atom": -0.919, "structure_is_from": "the Materials Project"}, {"formula": "NiIn", "space_group": "P6/mmm", "share_of_atoms": 0.1, "formation_energy_eV_per_atom": -0.222, "structure_is_from": "the Materials Project"}], "energy_above_that_mixture_meV_per_atom": 156}, "structure": {"cell": {"a": 6.73}, "sites": [["Y", "4a", 0, 0, 0], ["Ni", "4c", 0.25, 0.25, 0.25], ["Au", "4d", 0.75, 0.75, 0.75], ["In", "4b", 0.5, 0.5, 0.5]], "relaxed_in": "r²SCAN", "before_relaxation": {"source": "a calculated one from the Alexandria database", "space_group": "F-43m", "cell": {"a": 6.8}, "sites": [["Y", "4a", 0, 0, 0], ["Ni", "4c", 0.25, 0.25, 0.25], ["Au", "4d", 0.75, 0.75, 0.75], ["In", "4b", 0.5, 0.5, 0.5]]}}, "notes_on_the_results": {"notes": ["No lower state came from starting with parallel or opposed spins."]}, "run_times": {"relaxation_and_ground_state": ["The learned potential PET-OMat, first guess at the structure, which DFT may not use (4 atoms): 6 s on 4 vCPUs (AMD EPYC).", "Our DFT code, r²SCAN single point, 8 runs: from 3 s (4 atoms, 5×5×5 k-mesh, spin-polarised) to 31 s (8 atoms, 256 k-points, spin-polarised, light settings) on 4 vCPUs, summing to 98 s.", "Our DFT code, r²SCAN relaxation, 2 runs (4 atoms, 4 steps): 10 s (8×8×8 k-mesh) and 30 s (14×14×14 k-mesh) on 4 vCPUs (Intel Xeon).", "Our DFT code, r²SCAN single point with band energies (4 atoms, 8×8×8 k-mesh, bands at 108 k-points): 11 s on 4 vCPUs (Intel Xeon).", "Our DFT code, r²SCAN single point with density of states (4 atoms, 12×12×12 k-mesh): 8 s on 4 vCPUs (AMD EPYC).", "Our DFT code, r²SCAN+SOC single point with density of states (4 atoms, 12×12×12 k-mesh): 11 s on 16 vCPUs (Intel Xeon).", "Together these used 14 vCPU-minutes."]}}